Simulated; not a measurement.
{"formula": "Sr3Al2As4", "space_group": "C2/c", "property": "point defect", "of": {"defect": "Li on Sr's site", "site": ["Sr", "4e", 0, 0.0982, 0.25]}, "method": {"name": "r²SCAN+rVV10 supercell at one k-point, searched from several starting structures in PBEsol, corrected for its size, and set against HSE06's band edges", "program": "VASP 6.6.1, with our DFT code for the band edges and the permittivity, and pydefect 0.10.1 for the correction", "known_error": "Twenty-four acceptors' levels were 0.26 eV from measured ones on average, and mostly too deep; formation energies were 0.5 eV off for Schottky and Frenkel pairs, nearly all in halides, and a like calculation of neutral oxygen vacancies was 0.8 eV off."}, "notes": ["The remaining notes are on the crystal's structure and ground state.", "The gap in r²SCAN+rVV10 is typically 20 to 30% too narrow, by our tests."], "caution": "Some of these results are doubtful; see the notes after them.", "structure": {"cell": {"a": 13.5, "b": 10.442, "c": 6.806, "beta": 90.48}, "sites": [["Sr", "4e", 0, 0.0982, 0.25], ["Sr", "8f", 0.1221, 0.3704, 0.5381], ["Al", "8f", 0.205, 0.1234, 0.9189], ["As", "8f", 0.116, 0.3245, 0.0245], ["As", "8f", 0.159, 0.0822, 0.5741]], "relaxed_in": "r²SCAN+rVV10", "starting_structure": "a calculated one from the Materials Project"}, "values": {"host_band_gap_eV": 1.78, "stable_charges": [1, -1], "further_charges_may_be_stable": true, "transition_levels": [{"charges": "+1/-1", "above_valence_band_eV": 0.07, "below_conduction_band_eV": 1.7}], "formation_energy_with_fermi_level_at_valence_band_top_eV": {"+1": 0.96, "-1": 1.11}, "formation_energy_with_fermi_level_in_mid_gap_eV": 0.22, "growth_for_these_energies": {"favours_the_defect": "most", "chemical_potentials_from_elements_at_0_K_eV": {"Li": -1.31, "Sr": -2.62}, "in_equilibrium_with": ["solid AlAs from the Materials Project", "solid SrAs₃ from the Materials Project", "solid LiSrAlAs₂ from our own calculations"]}}, "ground_state": {"method": "r²SCAN+rVV10", "program": "our DFT code", "energy_above_hull_meV_per_atom": 0, "magnetic_order": "none"}, "notes_on_the_results": {"notes": ["Charges from +1 to −1 were calculated, in a supercell of 54 atoms whose images lie 10.4 Å apart. There, at one mean-value k-point, away from Γ, VASP relaxed ten defect structures with PBEsol, and then, with r²SCAN+rVV10, the best at each charge that the defect held. A relaxation stops, often at its first step in the second functional, once it is predicted to gain under 4 meV more in the first or 8 meV in the second, and that gain is counted. One that runs out of steps may have up to 50 meV left. The size correction (after Kumagai and Oba) uses a static permittivity of 13.6 to 17.4 by axis. Of two sites it is on the one that is lowest at a charge of −1, by 0.04 eV in PBEsol. Its other charges were started only there, and on another site its levels may differ.", "Aligned by the mean electrostatic potential, HSE06's valence-band top lies 0.19 eV below r²SCAN+rVV10's, and its conduction-band bottom 0.12 eV above r²SCAN+rVV10's, whose gap is 1.46 eV with the supercell's settings. Unless it is said below, a deep level stays put while those edges move, so its depth changes by that edge's shift.", "The level (+1/−1) takes more than one electron at once, but there the charge 0 lies 0.05 eV higher by a hydrogen-like estimate, so near that a negative U isn't shown.", "At a charge of −1, it has 4 As at 2.79 to 3.05 Å and 2 Al at 3.57 Å, where Sr had 6 As at 3.07 to 3.23 Å and 2 Al at 3.59 Å (of which 2 As are now 3.55 to 3.59 Å away), and lies 0.4 Å off the site. At a charge of +1, it has 5 As at 2.68 to 3.08 Å and 1 Al at 3.19 Å, where Sr had 6 As at 3.07 to 3.23 Å and 2 Al at 3.59 Å (of which 1 Al is now 4.04 Å away and 1 As is now 3.71 Å away), and lies 0.5 Å off the site, and one As atom has moved 0.8 Å towards the defect's site, and two As have formed a bond of 2.56 Å.", "With the Fermi level less than 0.67 eV below the conduction-band bottom its energy is below zero, so it would form until it had pushed the Fermi level back.", "The level (+1/−1) lies so near the valence-band top that the charge +1 may not be stable. This Li has no valence electron left to give once the defect's charge is −1, so at +1 the further holes are on the host's atoms. Only the nearest neighbours are listed, so longer bonds may be left out."]}, "run_times": {"this_property": ["Our DFT code, r²SCAN single point (18 atoms, 24 k-points): 7 s on 4 vCPUs (AMD EPYC).", "Our DFT code, r²SCAN single point (18 atoms, 90 k-points): 14 s on 16 vCPUs (AMD EPYC).", "Our DFT code, r²SCAN single point with band energies (18 atoms, 24 k-points, bands at 64 k-points): 16 s on 16 vCPUs (AMD EPYC).", "Our DFT code, r²SCAN single point with band energies, 2 runs (18 atoms): 12 s (24 k-points, bands at 5 k-points) and 27 s (50 k-points, bands at 4 k-points) on 4 vCPUs (AMD EPYC).", "Our DFT code, HSE06 single point with band energies (18 atoms, 36 k-points, bands at 1 k-point): 2.2 min on 32 vCPUs (AMD EPYC).", "Our DFT code, r²SCAN DFPT Γ-point phonons, permittivity and Born charges with their ground state (18 atoms, 30 k-points, further k-points of its own for the field's response): 7.4 min on 16 vCPUs (Intel Xeon).", "pydefect, finite-size charge corrections, 9 runs: 2 to 3 s each on 4 vCPUs (AMD EPYC), summing to 19 s.", "Its runs, timed or not, include those on the perfect crystal, and any on an element, but not those behind its hull of competing phases."]}}